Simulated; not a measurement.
{"formula": "MnSe", "space_group": "P6_3mc", "property": "lattice thermal conductivity", "of": {"temperature_K": 600}, "method": {"name": "the phonons' Boltzmann equation with three-phonon, four-phonon and isotope scattering but none by spins, and wave-like tunnelling between branches, on forces from r²SCAN", "program": "The DFT code, phono3py 4.13 and FourPhonon 1.3, with our own scripts for the force constants", "known_error": "In our tests near 300 K, some in PBEsol, crystals that were too anharmonic for this method or had imaginary modes came out at 0.3 to 4 times the measured value."}, "notes": ["Wavevectors q are in the reciprocal axes of the conventional cell.", "The remaining notes are on the crystal's structure and ground state.", "r²SCAN can choose the wrong magnetic order, or give one to a crystal that really has none."], "caution": "Some of these results are doubtful; see the notes after them.", "structure": {"cell": {"a": 4.133, "c": 6.767}, "sites": [["Mn", "2b", "1/3", "2/3", 0], ["Se", "2b", "1/3", "2/3", 0.3746]], "relaxed_in": "r²SCAN", "starting_structure": "a measured one from the Crystallography Open Database"}, "values": {"conductivity_W_per_m_K": null}, "ground_state": {"method": "r²SCAN", "program": "dft", "energy_above_hull_meV_per_atom": 0, "magnetic_order": "antiferromagnetic"}, "notes_on_the_results": {"notes": ["The conductivity isn't settled, since in displacements as large as thermal motion's at 600 K the cubic forces are 35.1% of the harmonic ones, and we trust force constants of the lattice at rest only up to 30%. Its phonons' widths are on average 4.6% of their frequencies. The fitted force constants give no imaginary phonon.", "The solution itself came to 3.63 W/(m K), as a mean over directions. That and the figures below may be far off, and count as no values. In our tests, crystals that were too anharmonic mostly came out at 0.4 to 0.9 times their measured conductivities, but CuI at 4 times. The force constants were fitted to the forces in 78 randomly displaced supercells, with Born charges found by perturbation theory with PBEsol+U, on the crystal as relaxed in that, with a U of 3.9 eV on Mn.", "By direction, the solution came to 3.42 W/(m K) in the plane of a and b, and 4.05 along c.", "The forces are those of the antiferromagnetic state that was calculated, at 0 K. Its spins then have less symmetry than the crystal, so the fit averages the force constants over their domains, and misses the harmonic forces by 3.4%. Heat that the spins carry is left out, and so is their scattering of phonons. That scattering would lower the lattice's part, above all where the spins are disordered. In our test at 300 K, MnF₂, MnO and MnTe, and NiO and Fe₂O₃ with a U, came out at 0.7 to 1.4 times their measured conductivities, but Cr₂O₃ at 3.4 times.", "The heat capacity is 1.63 MJ/(m³ K). In displacements as large as classical thermal motion's, the cubic forces are 35% of the harmonic ones. The strongest bonds set that figure, which says little of a loosely held atom. Over all the modes, most of which carry little heat, the phonons' widths are on average 4.6% of their frequencies, and would be 2.0% without four-phonon scattering. Four-phonon collisions make 42% of the scattering of those that carry the heat.", "Half of the heat is carried by phonons below 36 cm⁻¹, and nine tenths below 87, in a spectrum that reaches 253 and whose widest gap runs from 171 to 191. Half is carried by free paths of over 35 nm, in modes that hold 1.5% of the heat capacity. Half is carried by phonons that are faster than 1.8 km/s, and half by those that live longer than 19 ps. These medians follow whichever modes still carry the heat, so more scattering can raise them.", "By frequency, in steps of 20 cm⁻¹ from zero, the shares of the heat are 22, 34, 21, 12, 4, 2 and 2%, with 4% above 140. By branch, counted from the lowest at each wavevector, the first 6 carry 21, 28, 27, 7, 13 and 2%, and the other 6 together 2%.", "These are the 8 modes with the largest shares of the heat on this mesh of 3,971 wavevectors, each with its number of equivalent wavevectors, its frequency, speed and lifetime, and their joint share: branch 3 at q = (1/19, 0, 1/11), ×12, 27 cm⁻¹, 4.0 km/s, 80 ps, 7.0%; branch 3 at q = (1/19, 0, 0), ×6, 20 cm⁻¹, 4.0 km/s, 120 ps, 6.2%; branch 3 at q = (0, 0, 1/11), ×2, 20 cm⁻¹, 4.3 km/s, 190 ps, 3.8%; branch 2 at q = (1/19, 0, 1/11), ×12, 12 cm⁻¹, 2.2 km/s, 95 ps, 2.6%; branch 3 at q = (1/19, 0, 2/11), ×12, 41 cm⁻¹, 4.0 km/s, 25 ps, 1.7%; branch 3 at q = (1/19, 1/19, 1/11), ×12, 38 cm⁻¹, 3.8 km/s, 20 ps, 1.4%; branch 1 at q = (1/19, 0, 1/11), ×12, 11 cm⁻¹, 1.6 km/s, 93 ps, 1.4%; branch 1 at q = (1/19, 0, 0), ×6, 8 cm⁻¹, 1.6 km/s, 160 ps, 1.3%. The modes nearest Γ also stand for the longer waves that the mesh misses, so their shares, and those of the lowest frequencies, depend on the mesh. The four-phonon rates are sampled at random, so the lifetime and share of a mode that is scattered mostly that way can be far off.", "It would be 94% higher without four-phonon scattering, 1% higher with one isotope of each element, and 1% lower by relaxation times, which treat every collision as resisting the flow. The rise without four-phonon scattering is more than those collisions' share suggests, partly since it rests on modes with little other scattering, which are sampled coarsely. Tunnelling between modes gives 3% of it, or 0.10 W/(m K), which is left out of the shares of the heat above. Our own correction for the longest sound waves, which phono3py's mesh samples poorly, gives 10% of the conductivity. In grains of 100 nm, whose walls scatter every phonon, it is 2.37 W/(m K), or 65% as much. Of the heat in those grains, tunnelling aside, half is carried below 48 cm⁻¹ and nine tenths below 109, and the lowest three branches carry 65%. With the bulk crystal's tunnelling, the conductivity within such a grain is 2.30 W/(m K) along a, 2.30 along b and 2.52 along c. Tunnelling isn't calculated again for the mean values without four-phonon scattering, with one isotope of each element and in grains, but is held at 0.10 W/(m K).", "By the fitted force constants, the lowest optical mode at Γ is 46 cm⁻¹, moving the atoms mostly perpendicular to c, with 57% of its kinetic energy on Se and 43% on Mn; and the lowest mode of the waves that double the cell, at A, is 35 cm⁻¹, moving the atoms mostly perpendicular to c, with 58% of its kinetic energy on Se and 42% on Mn. Under 40 cm⁻¹ the fit can be off by tens of cm⁻¹, and can hide a weak instability.", "At 600 K its phonons are strongly damped. Heat then also shifts their frequencies, which is left out, and can change the value by a third or more.", "A separate calculation of its harmonic spectrum, by frozen waves, found no imaginary mode at its own wavevectors.", "The remaining notes are on the crystal's structure and ground state.", "In its magnetic order, a distortion strains the crystal by up to 0.5%, which is averaged out in the structure that is given.", "Without a U, the gap in r²SCAN of a compound with moments on an open d shell can be several times too narrow."]}, "run_times": {"this_property": ["Drawing of randomly displaced supercells: 1 s on 4 vCPUs (Intel Xeon).", "r²SCAN single point, 76 runs (spin-polarised): from 12 s (32 atoms, 2×2×2 k-mesh) to 2.9 min (24 atoms, 36 k-points) on 16 vCPUs, summing to 40 min.", "r²SCAN single point, 6 runs (24 atoms, 2×2×2 k-mesh, spin-polarised): 27 to 41 s each on 4 vCPUs (AMD EPYC), summing to 3.3 min.", "PBEsol+U single point, 2 runs (8 atoms, spin-polarised): 8 s (54 k-points) and 19 s (180 k-points) on 4 vCPUs (AMD EPYC).", "PBEsol+U relaxation (8 atoms, 54 k-points, spin-polarised, 5 steps): 15 s on 4 vCPUs (AMD EPYC).", "PBEsol+U single point with band energies, 2 runs (8 atoms, 180 k-points, spin-polarised): 23 s (bands at 15 k-points) and 39 s (bands at 79 k-points) on 4 vCPUs (AMD EPYC).", "PBEsol+U DFPT permittivity and Born charges with their ground state (8 atoms, 72 k-points, 768-point k-mesh for the field's response in a reduced basis, spin-polarised): 2.2 min on 16 vCPUs (AMD EPYC).", "phono3py and FourPhonon, phonon Boltzmann transport with three-phonon scattering and randomly sampled four-phonon processes, after a fit of force constants to given forces (4 atoms, 3,971 three-phonon q-points): 4.2 min on 16 vCPUs (AMD EPYC).", "Together these used 13 vCPU-hours."]}}